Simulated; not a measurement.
{"formula": "Li2UGeTe4", "space_group": "P2/m", "property": "effective masses", "method": {"name": "r²SCAN+rVV10 without spin–orbit coupling or phonons, as the bare bands' conductivity masses, averaged over each edge's carriers at 300 K", "program": "The DFT code and BoltzTraP2 26.3.1"}, "notes": ["A carrier's mass is the harmonic mean over directions.", "The distance to the next band is the least at one k-point, among the states within 0.1 eV of the edge.", "The moments are held in their order, which a real crystal may have lost at 300 K. Another order, even of nearly the same energy, can halve or double a heavy mass.", "In reality an actinide's 5f bands are much changed by spin–orbit coupling and by correlation, which are left out, so the figures for any edge that is made of them are only a rough guide.", "The remaining notes are on the crystal's structure and ground state.", "A partly filled 5f shell has several states in r²SCAN, and a calculation can end in one that is up to 0.1 eV per atom above the lowest, with another gap and another ranking of the magnetic orders.", "The ground state's moments on uranium are the spins alone, without the orbital moments that spin–orbit coupling brings. The real moments on uranium, and their order, may be quite different, or they may vanish.", "r²SCAN+rVV10 can choose the wrong magnetic order, or give one to a crystal that really has none."], "caution": "Some of these results are doubtful; see the notes after them.", "values": {"electron_mass_mₑ": 4.2, "electron_masses_by_direction_mₑ": {"along [10−1]": 2.5, "along b": 3.6, "along [101]": 30}, "electron_density_of_states_mass_mₑ": 4.1, "effective_density_of_conduction_states_at_300_K_per_cm3": 2.1e+20, "distance_to_the_next_conduction_band_of_its_spin_eV": 0.16, "hole_mass_mₑ": 0.8, "hole_masses_by_direction_mₑ": {"along b": 0.3, "at 4° from [101]": 2.6, "at 7° from [10−1]": 14}, "hole_density_of_states_mass_mₑ": 2.0, "effective_density_of_valence_states_at_300_K_per_cm3": 7.2e+19, "distance_to_the_next_valence_band_of_its_spin_eV": 0.25}, "structure": {"cell": {"a": 7.251, "b": 4.334, "c": 7.503, "beta": 109.59}, "sites": [["Li", "1a", 0, 0, 0], ["Li", "1f", 0, 0.5, 0.5], ["U", "1e", 0.5, 0.5, 0], ["Ge", "1g", 0.5, 0, 0.5], ["Te", "2m", 0.2456, 0, 0.7421], ["Te", "2n", 0.2545, 0.5, 0.2533]], "relaxed_in": "r²SCAN+rVV10", "starting_structure": "a calculated one from the Alexandria database"}, "ground_state": {"method": "r²SCAN+rVV10", "program": "dft", "energy_above_hull_meV_per_atom": 59, "magnetic_order": "antiferromagnetic"}, "notes_on_the_results": {"notes": ["The gap of these bands, 0.34 eV, is well under HSE06's, 1.01, so their edges may be other states than the real ones, or have other shapes.", "The magnetic cell is twice as large as the crystal's primitive cell. That folds the bands, so the next band can be the same one, brought from another wavevector.", "The remaining notes are on the crystal's structure and ground state.", "In r²SCAN+rVV10, a gap as narrow as this crystal's is often half the real one, or less."], "on_the_method": {"known_error": "We have no test on magnets or on bands as narrow as its electrons', whose masses depend strongly on the functional, and whose real carriers often hop as small polarons."}}, "run_times": {"this_property": ["r²SCAN+rVV10 single point with band energies, 7 runs (16 atoms, 192 k-points, spin-polarised): from 4.0 min (bands at 261 k-points) to 12 min (bands at 320 k-points) on 16 vCPUs, summing to 68 min.", "BoltzTraP2, band interpolation and Boltzmann transport (16 atoms, 12 bands, 702 irreducible k-points): 22 s on 4 vCPUs (AMD EPYC).", "Together these used 18 vCPU-hours."]}}